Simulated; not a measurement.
{"formula": "C6H26As2Mn3N8S6", "space_group": "P-1", "property": "electric field gradients and quadrupole couplings", "method": {"name": "r²SCAN+rVV10", "program": "dft", "known_error": "In our tests on 74 crystals, none a known magnet or with a U, 83 quadrupole couplings lay typically 10% from the measured ones, but small ones can be far off, and in four salts with nearly degenerate d orbitals Fe's Mössbauer splittings were mostly 1.6 to 3 times too large."}, "notes": ["The gradients are for atoms at rest. Vzz is the tensor's principal value of largest size. A coupling is the size of eQVzz/h, for the isotope's tabulated quadrupole moment Q (Stone, IAEA, INDC(NDS)-0833, 2021). A site's number counts its element's sites in the structure's order.", "The gradients are those of the magnetic state, whose order, uneven filling of the orbitals or slight distortion can give a site a gradient or an asymmetry that the structure's symmetry forbids. Where it makes a site's atoms differ, the largest is given. An NQR line leaves out the hyperfine field of that order, which would split it.", "Our tests had no ²H, and no ¹⁴N in a molecule. Where water or a CH₃, NH₃ or NH₄ group turns, a measured coupling is an average, and can be far smaller.", "The remaining notes are on the crystal's structure and ground state.", "Without a U, the gap in r²SCAN+rVV10 of a compound with moments on an open d shell can be several times too narrow.", "r²SCAN+rVV10 can choose the wrong magnetic order, or give one to a crystal that really has none."], "caution": "Some of these results are doubtful; see the notes after them.", "structure": {"cell": {"a": 7.681, "b": 7.938, "c": 9.897, "alpha": 74.47, "beta": 70.98, "gamma": 74.62}, "sites": [["Mn", "1a", 0, 0, 0], ["Mn", "1c", 0, 0.5, 0], ["Mn", "1f", 0.5, 0, 0.5], ["C", "2i", 0.0941, 0.97, 0.5179], ["C", "2i", 0.1613, 0.2741, 0.4409], ["C", "2i", 0.3242, 0.3715, 0.3749], ["As", "2i", 0.3777, 0.2, 0.8599], ["N", "2i", 0.1436, 0.7492, 0.1206], ["N", "2i", 0.2236, 0.6155, 0.0326], ["N", "2i", 0.2304, 0.0846, 0.4318], ["N", "2i", 0.4686, 0.2941, 0.4538], ["H", "2i", 0.0418, 0.6997, 0.2073], ["H", "2i", 0.0739, 0.9645, 0.6337], ["H", "2i", 0.0519, 0.3384, 0.3846], ["H", "2i", 0.1028, 0.2817, 0.5564], ["H", "2i", 0.1588, 0.8353, 0.4978], ["H", "2i", 0.2429, 0.7774, 0.1547], ["H", "2i", 0.2631, 0.0777, 0.3242], ["H", "2i", 0.2936, 0.678, 0.9326], ["H", "2i", 0.2723, 0.5142, 0.3756], ["H", "2i", 0.3172, 0.5155, 0.0752], ["H", "2i", 0.3891, 0.3551, 0.2617], ["H", "2i", 0.4144, 0.6533, 0.6057], ["H", "2i", 0.4195, 0.3398, 0.5496], ["S", "2i", 0.1723, 0.1783, 0.0844], ["S", "2i", 0.2171, 0.4554, 0.7532], ["S", "2i", 0.3072, 0.9897, 0.7831]], "relaxed_in": "r²SCAN+rVV10", "starting_structure": "a measured one from the Crystallography Open Database"}, "values": {"sites": {"Mn1": {"Vzz_1e21_V_per_m2": -3.45, "asymmetry": 0.4, "isotope": "55Mn", "quadrupole_coupling_size_MHz": 27.5, "highest_NQR_line_MHz": 8.02}, "Mn2": {"Vzz_1e21_V_per_m2": 1.85, "asymmetry": 0.3, "isotope": "55Mn", "quadrupole_coupling_size_MHz": 14.7, "highest_NQR_line_MHz": 4.35}, "Mn3": {"Vzz_1e21_V_per_m2": 6.52, "asymmetry": 0.71, "isotope": "55Mn", "quadrupole_coupling_size_MHz": 52.0, "highest_NQR_line_MHz": 14.4}, "C1": {"Vzz_1e21_V_per_m2": 2.5, "asymmetry": 0.3}, "C2": {"Vzz_1e21_V_per_m2": 2.46, "asymmetry": 0.3}, "C3": {"Vzz_1e21_V_per_m2": 2.26, "asymmetry": 0.19}, "As": {"Vzz_1e21_V_per_m2": -19.1, "asymmetry": 0.04, "Vzz_axis": "at 61° to its shortest bond (to S)", "isotope": "75As", "quadrupole_coupling_size_MHz": 144, "highest_NQR_line_MHz": 71.9}, "N1": {"Vzz_1e21_V_per_m2": -9.64, "asymmetry": 0.86, "isotope": "14N", "quadrupole_coupling_size_MHz": 4.76, "highest_NQR_line_MHz": 4.6}, "N2": {"Vzz_1e21_V_per_m2": -9.78, "asymmetry": 0.82, "isotope": "14N", "quadrupole_coupling_size_MHz": 4.83, "highest_NQR_line_MHz": 4.61}, "N3": {"Vzz_1e21_V_per_m2": -8.42, "asymmetry": 0.28, "isotope": "14N", "quadrupole_coupling_size_MHz": 4.16, "highest_NQR_line_MHz": 3.41}, "N4": {"Vzz_1e21_V_per_m2": -6.84, "asymmetry": 0.47, "isotope": "14N", "quadrupole_coupling_size_MHz": 3.38, "highest_NQR_line_MHz": 2.93}, "H1": {"Vzz_1e21_V_per_m2": 3.19, "asymmetry": 0.15, "isotope": "2H", "quadrupole_coupling_size_MHz": 0.22, "highest_NQR_line_MHz": 0.173}, "H2": {"Vzz_1e21_V_per_m2": 2.59, "asymmetry": 0.04, "isotope": "2H", "quadrupole_coupling_size_MHz": 0.179, "highest_NQR_line_MHz": 0.136}, "H3": {"Vzz_1e21_V_per_m2": 2.58, "asymmetry": 0.05, "isotope": "2H", "quadrupole_coupling_size_MHz": 0.178, "highest_NQR_line_MHz": 0.136}, "H4": {"Vzz_1e21_V_per_m2": 2.68, "asymmetry": 0.05, "isotope": "2H", "quadrupole_coupling_size_MHz": 0.185, "highest_NQR_line_MHz": 0.141}, "H5": {"Vzz_1e21_V_per_m2": 2.71, "asymmetry": 0.06, "isotope": "2H", "quadrupole_coupling_size_MHz": 0.187, "highest_NQR_line_MHz": 0.143}, "H6": {"Vzz_1e21_V_per_m2": 3.32, "asymmetry": 0.15, "isotope": "2H", "quadrupole_coupling_size_MHz": 0.229, "highest_NQR_line_MHz": 0.18}, "H7": {"Vzz_1e21_V_per_m2": 3.19, "asymmetry": 0.15, "isotope": "2H", "quadrupole_coupling_size_MHz": 0.22, "highest_NQR_line_MHz": 0.173}, "H8": {"Vzz_1e21_V_per_m2": 3.22, "asymmetry": 0.15, "isotope": "2H", "quadrupole_coupling_size_MHz": 0.223, "highest_NQR_line_MHz": 0.176}, "H9": {"Vzz_1e21_V_per_m2": 2.68, "asymmetry": 0.05, "isotope": "2H", "quadrupole_coupling_size_MHz": 0.185, "highest_NQR_line_MHz": 0.141}, "H10": {"Vzz_1e21_V_per_m2": 3.5, "asymmetry": 0.15, "isotope": "2H", "quadrupole_coupling_size_MHz": 0.242, "highest_NQR_line_MHz": 0.19}, "H11": {"Vzz_1e21_V_per_m2": 2.7, "asymmetry": 0.05, "isotope": "2H", "quadrupole_coupling_size_MHz": 0.186, "highest_NQR_line_MHz": 0.142}, "H12": {"Vzz_1e21_V_per_m2": 3.13, "asymmetry": 0.12, "isotope": "2H", "quadrupole_coupling_size_MHz": 0.216, "highest_NQR_line_MHz": 0.168}, "H13": {"Vzz_1e21_V_per_m2": 3.17, "asymmetry": 0.1, "isotope": "2H", "quadrupole_coupling_size_MHz": 0.219, "highest_NQR_line_MHz": 0.17}, "S1": {"Vzz_1e21_V_per_m2": 16.1, "asymmetry": 0.09, "isotope": "33S", "quadrupole_coupling_size_MHz": 27.0, "highest_NQR_line_MHz": 13.5}, "S2": {"Vzz_1e21_V_per_m2": 16.1, "asymmetry": 0.21, "isotope": "33S", "quadrupole_coupling_size_MHz": 27.0, "highest_NQR_line_MHz": 13.6}, "S3": {"Vzz_1e21_V_per_m2": 16.0, "asymmetry": 0.41, "isotope": "33S", "quadrupole_coupling_size_MHz": 26.8, "highest_NQR_line_MHz": 13.8}}}, "ground_state": {"method": "r²SCAN+rVV10", "program": "dft", "energy_above_hull_meV_per_atom": 116, "magnetic_order": "ferrimagnetic", "kind_of_order_is_decided_in_this_method": false}, "notes_on_the_results": {"notes": ["By Löwdin's projections, As's p orbital along the axis of Vzz holds 1.21 electrons, and the two across it 0.83 each on average. These counts move charge from anions to cations, so they compare only between sites with like neighbours, and to about 0.03 electron. In our tests such counts followed large changes of a gradient, but not always those of about 10%.", "Where the asymmetry is near 1, Vzz's sign and axis say little.", "The remaining notes are on the crystal's structure and ground state.", "The magnetic order is undecided, since the lowest states are too close to rank with confidence.", "The gap depends on the order: in r²SCAN+rVV10 and on the same k-points, another state, with opposed spins and no net moment, has a gap that is 0.11 eV wider."]}, "run_times": {"this_property": ["r²SCAN+rVV10 single point with electric field gradients (51 atoms, 96 k-points, spin-polarised): 2.1 min on 16 vCPUs (AMD EPYC).", "r²SCAN+rVV10 single point (51 atoms, 96 k-points, spin-polarised): 2.2 min on 16 vCPUs (AMD EPYC).", "Together these used 70 vCPU-minutes."]}}